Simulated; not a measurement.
{"formula": "LiSrAlF6", "space_group": "P-31c", "property": "the elastic constants, and the bulk, shear and Young's moduli", "method": {"name": "small strains, starting from the crystal as relaxed in optB88-vdW", "program": "VASP 6.6.1", "run_in": "optB88-vdW", "as_run": ["VASP strained the relaxed crystal, in optB88-vdW."], "in_general": "The cell is strained slightly along each independent direction, its atoms are relaxed, and the elastic constants are read from the stresses, in the ground state's own method and magnetic order. The moduli are Hill's means for a dense polycrystal at 0 K. They say how a perfect crystal gives at first, and nothing of when it yields or breaks. Our DFT code, VASP or ABINIT gives the forces and stresses, and our own scripts fit the constants to them. Outside our DFT code they also relax the atoms, and they correct VASP's stress for its cutoff."}, "notes": ["VASP strained the relaxed crystal, in optB88-vdW."], "caution": "Some of these results are doubtful; see the notes after them.", "structure": {"cell": {"a": 5.1, "c": 10.269}, "sites": [["Li", "2c", "1/3", "2/3", 0.25], ["Sr", "2b", 0, 0, 0], ["Al", "2d", "2/3", "1/3", 0.25], ["F", "12i", 0.028, 0.3861, 0.648]], "relaxed_in": "optB88-vdW", "starting_structure": "a calculated one from the Materials Project"}, "values": {"bulk_modulus_in_GPa": null, "shear_modulus_in_GPa": null, "Young's_modulus_in_GPa": null}, "notes_on_the_results": {"notes": ["Stiffness: no reliable result. Two cells with opposite strains lie on average 0.08 meV per atom lower than they would if their stress were linear in the strain, so the stresses give no reliable elastic constants. That happens where the atoms are about to shift off their places, and any strain of that kind tips them.", "A linear fit to the stresses all the same gives, in GPa, C₁₁ = 106, C₁₂ = 40.4, C₁₃ = 47.4, C₃₃ = 99.3, C₄₄ = 45.2, C₁₅ = 20.2 (atoms relaxed under strains of about 1%, x along a and y in the plane of a and b). Hill's mean of those gives a bulk modulus of 64.6 GPa and a shear modulus of 31.8 GPa. These numbers may be far off, and don't count as results."]}, "run_times": {"this_calculation": ["The learned potential PET-OMat, finite-difference Hessian to precondition DFT's relaxation, 5 runs (18 atoms): 10 to 13 s each on 4 vCPUs (AMD EPYC), summing to 60 s.", "VASP, optB88-vdW relaxation in a fixed cell for the elastic constants, 5 runs (18 atoms, 108 k-points): from 99 s (2 steps) to 3.7 min (3 steps) on 32 vCPUs, summing to 15 min.", "Together these used 8.2 vCPU-hours."]}}